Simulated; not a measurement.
{"formula": "BaPr2ZnO5", "space_group": "I4/mcm", "property": "band gap under pressure", "method": {"name": "r²SCAN, from cells of slightly less and more volume with the shape and atoms relaxed, at 0 K", "program": "our DFT code", "known_error": "In our tests of r²SCAN on nine mostly stiff crystals without moments, the gap's dE/d ln V was on average 1.0 eV from the measured one and its dE/dP 7 meV per GPa, though a soft crystal's error per GPa can be many times that; none of those tests used our PAW files with 4f in the core."}, "notes": ["With 4f held in the core, the band edges are those of the other electrons, and the real crystal may have a 4f level between them.", "The remaining notes are on the crystal's structure and ground state.", "Pr is calculated as trivalent, with its 4f electrons held in the core, so their moment and levels are left out. Its PAW file is pslibrary's, regenerated with an added f projector that was set by agreement with VASP.", "Pr's filled 4f level can really lie above the anions' bands, and narrow the gap greatly.", "The gap in r²SCAN is usually too narrow, unless a real 4f level lies inside it."], "caution": "Some of these results are doubtful; see the notes after them.", "values": {"gap_slope_with_pressure_meV_per_GPa": -7.7, "gap_slope_with_log_volume_eV": 0.96, "least_direct_gap_slope_with_log_volume_eV": -0.05, "hydrostatic_bulk_modulus_GPa": 125}, "structure": {"cell": {"a": 6.831, "c": 11.589}, "sites": [["Ba", "4a", 0, 0, 0.25], ["Pr", "8h", 0.1724, 0.6724, 0], ["Zn", "4b", 0, 0.5, 0.25], ["O", "4c", 0, 0, 0], ["O", "16l", 0.144, 0.644, 0.3677]], "relaxed_in": "r²SCAN", "starting_structure": "a calculated one from the Open Quantum Materials Database"}, "ground_state": {"method": "r²SCAN", "program": "our DFT code", "energy_above_hull_meV_per_atom": 0, "band_gap_eV": 3.45, "magnetic_order_without_4f_moments": "none"}, "notes_on_the_results": {"notes": ["With 2% less and more volume (steps of 0.02 in ln V), and the shape and atoms relaxed, the pressure changes by +2.61 and −2.40 GPa, which is a bulk modulus of 125 GPa. Each 1% of volume changes a by 0.34% and c by 0.32%.", "The r²SCAN gap changes by −20 meV when squeezed and by +18 meV when stretched, so dE/d ln V is 0.96 eV and dE/dP is −7.7 meV per GPa.", "The least direct gap changes by 0 meV when squeezed and by −2 meV when stretched, so its dE/d ln V is −0.05 eV and its dE/dP is 0.4 meV per GPa. The two sides differ, so that slope is rough.", "A slope of under 1 eV in the volume is within the method's error, so even its sign is unsure."]}, "run_times": {"this_property": ["Our DFT code, r²SCAN relaxation in a fixed cell, 5 runs (18 atoms, 144 k-points): from 7 s (1 step) to 15 s (4 steps) on 16 vCPUs (AMD EPYC), summing to 53 s.", "Our DFT code, r²SCAN single point with band energies, 3 runs (18 atoms, 32 k-points, bands at 31 k-points): 16 to 18 s each on 4 vCPUs (AMD EPYC), summing to 52 s.", "Together these used 18 vCPU-minutes."]}}